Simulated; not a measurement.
{"material": "amorphous Zn₅₂Si₃₀W₁₈ oxide", "family": "amorphous oxide semiconductors", "design": {"base": "Zn", "second": "W", "second_percent": 18, "third": "Si", "third_percent": 30, "fourth": null, "fourth_percent": 0}, "nominal_atomic_percent": {"O": 62.41, "Si": 11.28, "W": 6.77, "Zn": 19.55}, "method": "One cell of this glass, which learned potentials quenched from the melt and DFT then relaxed. One cell's values scatter about the glass's. Springs kept the hot anions from pairing. So fast a quench leaves more disorder than a real glass has, and the composition may really crystallise or unmix. VASP then calculated the cells in r²SCAN+rVV10 at one k-point, without spin. A cell counts as relaxed if no force is over 0.15 eV/Å. A learned potential proposes how the ions follow a strain or a field, and directions in which it slides are pinned. That can leave one cell's modulus a fifth too high. The moduli are Voigt's averages, an upper bound. Neighbours are counted within 1.32 times the cation's usual distance to its three nearest anions, and their means are over the cations. The mean bond length averages each kind of bond's median. The formation energy is from the elements' crystals and molecules, whose runs had their own cutoff and k-meshes, with no correction. The electrons' responses are plain r²SCAN's. The spectrum is of independent electrons on a finer mesh, with the empty bands raised by HSE06's shift. Tauc's line is fitted where α is 30,000 to 200,000 per cm, and no gap is given where it ends well below the cells' lowest transitions. The index is at 633 nm, from ε∞ in a finite field, with that spectrum's dispersion.", "check_against_measurements": {"summary": "Against measurements on dense films and bulk glasses of oxides and oxynitrides, this method's mean error, and its root-mean-square error in a change, were: density 1% low and 5% (45 cases); Young's modulus 18% low and 21% (29 cases); index 1% high and 3% (34 cases); dielectric constant κ 3% low and 37% (76 cases); Tauc gap 13% low and 23% (31 cases, and 1 with no value). Over amorphous materials of all sorts, they were 1% high and 2% for 50 bond lengths, and 1% high and 13% for 53 coordination numbers. No formation energy or thermal conductivity was compared.", "properties": {"density": {"bar": "met", "least_change_taken_as_resolved": "12%"}, "Young's modulus": {"bar": "missed, with an error in a change of 21% (23% among films), against a bar of 11% and 64% for predicting no change", "least_change_taken_as_resolved": "26%"}, "refractive index": {"bar": "missed, with an error in a change of 4.1% among films, against a bar of 3.5% and 19% for predicting no change", "least_change_taken_as_resolved": "7%"}, "dielectric constant κ": {"bar": "missed, with an error in a change of 37% (45% among films), against a bar of 15% and 90% for predicting no change", "least_change_taken_as_resolved": "57%"}, "mean bond length": {"bar": "missed, with an error in a change of 2.7% among films, against a bar of 2% and 22% for predicting no change", "least_change_taken_as_resolved": "4%"}, "mean coordination number": {"bar": "missed, with an error in a change of 13% (15% among films), against a bar of 10% and 69% for predicting no change", "least_change_taken_as_resolved": "17%"}}}, "atoms_in_the_cell": {"O": 62, "Si": 11, "W": 7, "Zn": 19}, "density_g_per_cm3": 4.896, "youngs_modulus_gpa": 63.917, "mean_coordination": 4.351, "mean_bond_length_angstrom": 1.85, "formation_energy_ev_per_atom": -2.222, "static_dielectric_constant": 10.077, "refractive_index": 1.834, "tauc_gap_ev": 3.729, "bulk_modulus_gpa": 64.589, "shear_modulus_gpa": 23.938, "electronic_dielectric_constant": 3.243, "hse06_gap_between_levels_at_gamma_ev": 3.289, "failures": [], "structure_from_the_learned_potential": {"cubic_cell_side_angstrom": 10.969, "positions_angstrom": {"O": [[5.756, 7.112, 3.19], [9.742, 4.202, 8.93], [6.546, 2.556, 1.753], [10.559, 2.056, 7.081], [4.618, 3.707, 7.127], [7.995, 6.265, 4.423], [4.272, 1.207, 1.879], [4.496, 3.814, 2.423], [1.389, 0.378, 3.917], [1.697, 5.581, 9.658], [3.377, 10.387, 9.898], [10.107, 1.238, 10.689], [2.044, 7.171, 4.916], [9.685, 9.321, 1.748], [4.388, 6.009, 10.634], [1.085, 5.607, 6.656], [6.503, 0.551, 10.658], [3.25, 6.983, 2.481], [6.364, 0.749, 3.611], [7.376, 8.799, 10.87], [5.226, 1.553, 8.39], [8.443, 3.295, 0.155], [4.484, 1.473, 5.02], [6.139, 10.498, 5.962], [1.865, 2.309, 2.312], [7.205, 2.814, 7.49], [0.614, 8.516, 3.266], [9.422, 10.439, 5.125], [2.587, 4.611, 1.024], [7.611, 8.823, 4.095], [6.621, 5.059, 0.721], [1.005, 10.242, 0.059], [9.601, 9.654, 9.979], [3.027, 9.596, 1.59], [8.33, 4.28, 2.685], [1.118, 6.796, 1.188], [2.945, 7.875, 7.59], [8.108, 7.153, 2.018], [0.349, 0.18, 8.639], [1.766, 2.791, 4.972], [5.845, 8.824, 8.596], [5.769, 3.98, 9.491], [0.757, 2.694, 9.383], [8.198, 0.402, 1.809], [6.366, 4.235, 4.53], [2.732, 8.065, 10.494], [3.656, 4.932, 4.815], [4.297, 9.946, 4.085], [2.343, 1.619, 7.642], [9.67, 7.082, 10.523], [5.746, 6.767, 6.868], [5.851, 9.871, 1.754], [10.888, 3.965, 0.755], [0.622, 5.443, 3.472], [0.817, 9.103, 6.179], [8.146, 10.717, 7.786], [0.173, 7.392, 8.079], [9.012, 4.033, 5.295], [10.528, 2.336, 3.458], [6.703, 6.421, 9.358], [3.439, 2.524, 10.656], [8.041, 7.917, 7.538]], "Si": [[7.328, 7.377, 3.462], [7.444, 3.806, 1.338], [1.057, 1.964, 3.78], [10.736, 10.767, 10.132], [5.315, 0.087, 4.69], [5.864, 5.388, 10.271], [6.548, 7.433, 8.054], [5.72, 3.09, 8.137], [2.509, 9.613, 0.081], [0.812, 1.675, 8.099], [7.911, 4.651, 4.345]], "W": [[1.503, 7.018, 3.102], [6.473, 0.533, 1.474], [1.457, 7.538, 6.727], [8.829, 8.195, 0.68], [10.159, 3.104, 10.412], [3.398, 2.761, 1.442], [2.512, 6.155, 0.107]], "Zn": [[7.784, 9.311, 6.054], [0.208, 5.4, 8.392], [10.362, 4.068, 2.787], [9.503, 8.086, 8.759], [9.005, 3.403, 7.063], [6.64, 0.816, 7.285], [1.801, 4.709, 5.125], [3.349, 2.493, 6.176], [4.004, 8.81, 8.904], [9.613, 0.407, 6.771], [3.552, 1.2, 9.209], [8.676, 10.301, 3.318], [4.617, 8.623, 2.607], [4.581, 5.59, 3.312], [5.003, 5.292, 6.073], [7.223, 10.133, 9.433], [5.608, 2.643, 3.805], [0.23, 9.956, 4.554], [2.996, 10.882, 2.989]]}}, "structure_relaxed_by_dft": {"cubic_cell_side_angstrom": 10.911, "positions_angstrom": {"O": [[5.751, 7.089, 3.132], [9.733, 4.188, 8.871], [6.586, 2.522, 1.841], [10.531, 2.09, 7.024], [4.564, 3.723, 7.103], [7.941, 6.287, 4.45], [4.318, 1.23, 1.888], [4.546, 3.834, 2.3], [1.349, 0.302, 3.954], [1.766, 5.548, 9.588], [3.466, 10.329, 9.924], [9.956, 1.193, 10.536], [2.119, 7.15, 4.819], [9.9, 9.325, 1.497], [4.377, 6.009, 10.637], [1.136, 5.594, 6.577], [6.438, 0.616, 10.548], [3.208, 6.907, 2.353], [6.397, 0.655, 3.664], [7.391, 8.832, 10.873], [5.211, 1.569, 8.333], [8.388, 3.282, 0.148], [4.445, 1.477, 4.921], [6.042, 10.454, 6.027], [1.889, 2.257, 2.391], [7.172, 2.87, 7.45], [0.377, 8.306, 3.293], [9.312, 10.476, 5.18], [2.525, 4.558, 1.046], [7.504, 8.849, 4.143], [6.602, 5.056, 0.762], [1.048, 10.322, 10.877], [9.611, 9.508, 9.819], [2.887, 9.529, 1.646], [8.318, 4.311, 2.682], [1.038, 6.738, 1.161], [2.943, 7.962, 7.487], [8.185, 7.232, 2.085], [0.302, 0.163, 8.485], [1.702, 2.723, 5.013], [5.828, 8.756, 8.556], [5.714, 3.965, 9.488], [0.786, 2.633, 9.358], [8.074, 0.271, 1.776], [6.381, 4.198, 4.542], [2.662, 8.037, 10.447], [3.67, 4.808, 4.697], [4.258, 9.863, 4.093], [2.371, 1.567, 7.596], [9.616, 6.954, 10.446], [5.674, 6.691, 6.844], [5.668, 9.822, 1.654], [10.859, 3.865, 0.778], [0.633, 5.347, 3.462], [0.714, 9.024, 6.046], [8.098, 10.66, 7.79], [0.221, 7.345, 8.008], [9.051, 4.065, 5.251], [10.427, 2.226, 3.443], [6.687, 6.382, 9.326], [3.403, 2.482, 10.605], [7.997, 7.814, 7.466]], "Si": [[7.311, 7.409, 3.465], [7.427, 3.797, 1.358], [1.017, 1.885, 3.814], [10.657, 10.693, 10.009], [5.264, 0.056, 4.715], [5.844, 5.376, 10.259], [6.506, 7.36, 8.006], [5.679, 3.115, 8.109], [2.489, 9.592, 0.1], [0.836, 1.68, 8.03], [7.91, 4.676, 4.341]], "W": [[1.44, 6.937, 3.063], [6.349, 0.523, 1.406], [1.468, 7.53, 6.632], [8.891, 8.182, 0.654], [10.099, 3.068, 10.343], [3.355, 2.79, 1.432], [2.503, 6.147, 0.135]], "Zn": [[7.714, 9.27, 6.103], [0.278, 5.36, 8.336], [10.315, 3.97, 2.777], [9.452, 7.908, 8.689], [8.993, 3.408, 7.011], [6.667, 0.883, 7.248], [1.826, 4.637, 5.089], [3.357, 2.47, 6.144], [3.992, 8.76, 8.869], [9.672, 0.324, 6.894], [3.563, 1.169, 9.169], [8.242, 10.649, 3.603], [4.533, 8.552, 2.596], [4.55, 5.592, 3.219], [5.019, 5.229, 5.955], [7.179, 10.056, 9.4], [5.594, 2.642, 3.748], [0.044, 9.863, 4.402], [2.985, 10.855, 3.008]]}}, "run_times": ["melt and quench on the learned potential PET-MAD-S 1.6 (with VASP's single points, to correct its pressure), 6 runs (99 to 101 atoms): 1,908 to 5,540 s each on 16 vCPUs (AMD EPYC, Intel Xeon).", "r²SCAN+rVV10 relaxation in VASP, 6 runs (99 to 101 atoms): 859 to 11,840 s each on 16 vCPUs (AMD EPYC, Intel Xeon).", "r²SCAN response to a field in VASP, 4 runs (99 to 101 atoms): 1,280 to 3,815 s each on 16 vCPUs (AMD EPYC, Intel Xeon).", "r²SCAN+rVV10 force constants in VASP, 4 runs (99 to 101 atoms): 1,350 to 2,319 s each on 16 vCPUs (AMD EPYC, Intel Xeon).", "r²SCAN+rVV10 elastic constants in VASP, 6 runs (99 to 101 atoms): 1,709 to 2,323 s each on 16 vCPUs (AMD EPYC, Intel Xeon).", "HSE06 levels in VASP, 4 runs (99 to 101 atoms): 198 to 301 s each on 16 vCPUs (AMD EPYC, Intel Xeon).", "r²SCAN optical spectrum in VASP, 4 runs (99 to 101 atoms): 1,194 to 1,649 s each on 16 vCPUs (AMD EPYC, Intel Xeon).", "r²SCAN response to a field in VASP (again, by damped steps, as the Born charges had missed their sum rule) (100 atoms): 4,837 s on 16 vCPUs (AMD EPYC)."]}